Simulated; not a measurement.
{"formula": "Sr2SnN", "space_group": "Cmcm", "property": "orbital make-up of the electronic states", "method": {"name": "r²SCAN+rVV10, with Löwdin's projections of the states", "program": "our DFT code", "known_error": "In our tests on 61 crystals, our DFT code and VASP agreed within 0.05 eV on a centre and 1 point on a share nine times in ten, but another choice of orbitals often changes a share by 10 to 60% of itself, and typically moves a centre by 0.1 eV, or by 0.3 for an early metal's d and 0.7 for a metal's p."}, "notes": ["Our DFT code projects the states on free atoms' orbitals, made orthogonal by Löwdin's method, and our own script averages over energy, so counts and shares are approximate.", "A shell's centre is the mean energy of the middle 80% of its filled states, over all its element's atoms, and its marks are the means around their 10% and 90% points. Its count includes its share of the bonds, so a formally empty shell has one too.", "What a shell has below the lowest energy that is counted, as in the 2s bands of N, O and F, is left out, so its count can be short.", "Energies are from the Fermi level, and states are counted down to −12 eV, or −17 for Sn 5s. A shell may have gaps between its marks, so its centre is a mean and needn't be a level. Weight in a distant band can pull a mark far out, and the centre too.", "Densities of states are of both spins, and are converged to about 5%, except beside narrow peaks and in dips. Those at the Fermi level are averaged over about 0.1 eV, so beside a steep edge they take in its tail.", "The rest of the states lies in shells that aren't named, such as most elements' outer s, or in no orbital, as between the atoms. Most metals' empty p shells aren't projected on, so their neighbours' counts and shares take in part of that weight.", "The empty d shell of Sr is projected on for the shares, and not for the counts.", "The d shell of Sr is wide enough to take in part of the neighbours' states, so its weight at the Fermi level can be too high.", "These states are calculated without spin–orbit coupling, which would split Sn 5p."], "values": {"filled_shells": {"Sn 5s": {"electrons_per_atom": 1.7, "centre_eV": -7.09, "lower_mark_eV": -8.8, "upper_mark_eV": -3.7}, "Sn 5p": {"electrons_per_atom": 3.0, "centre_eV": -1.99, "lower_mark_eV": -5.1, "upper_mark_eV": -0.6}, "N 2p": {"electrons_per_atom": 4.8, "centre_eV": -1.04, "lower_mark_eV": -1.8, "upper_mark_eV": -0.6}}, "states_at_the_fermi_level_per_eV_per_atom": 0.24, "mean_states_per_eV_per_atom_in_ranges_from_the_fermi_level": {"−1.5 to 0 eV": 0.97, "−0.3 to 0 eV": 0.24, "0 to 0.3 eV": 0.21, "0 to 1.5 eV": 0.2}, "shares_at_the_fermi_level_percent": {"Sn 5p": 52, "N 2p": 21, "Sr 4d": 15, "Sn 5s": 5, "the rest": 6}, "states_at_the_fermi_level_per_eV_per_atom_of_its_element": {"Sr 4d": 0.073, "Sn 5s": 0.05, "Sn 5p": 0.49, "N 2p": 0.2}}, "structure": {"cell": {"a": 3.736, "b": 20.797, "c": 5.19}, "sites": [["Sr", "4c", 0, 0.1142, 0.25], ["Sr", "4c", 0, 0.2834, 0.25], ["Sn", "4c", 0, 0.4602, 0.25], ["N", "4c", 0, 0.6967, 0.25]], "relaxed_in": "r²SCAN+rVV10", "starting_structure": "a calculated one from the Alexandria database"}, "ground_state": {"method": "r²SCAN+rVV10", "program": "our DFT code", "energy_above_hull_meV_per_atom": 78, "magnetic_order": "none"}, "notes_on_the_results": {"notes": ["Within 1.5 eV of the Fermi level the density of states, per eV and atom and averaged over about 0.1 eV, is highest (2.17) at −0.90 eV. It stays above half of that from −1.18 to −0.68 eV. Within 1.5 eV of the Fermi level it is lowest (0.14) at +0.80 eV."]}, "run_times": {"this_property": ["Our DFT code, r²SCAN+rVV10 single point with density of states, 2 runs (8 atoms, 700 k-points, 4,212-point k-mesh for the density of states): 60 to 61 s each on 16 vCPUs (Intel Xeon).", "Of these, the runs added for the analysis of the shells (methods run: r²SCAN+rVV10) used 16 vCPU-minutes.", "Of these, the runs added for the analysis of the Fermi level (methods run: r²SCAN+rVV10) used 16 vCPU-minutes.", "A calculation may also rest on runs that weren't added for it."]}}